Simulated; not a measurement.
{"formula": "MgH2", "space_group": "P4_2/mnm", "property": "an insulator's quasiparticle gap, as photoemission measures it", "method": {"name": "a repeat of G₀W₀, starting from the crystal as relaxed in r²SCAN", "program": "VASP 6.6.1", "settings": {"start": "r²SCAN"}, "as_run": ["G₀W₀ was repeated only on a coarser k-mesh and with the smaller bases, with no estimate of the repeat's own error. The corrections for finer meshes and for the largest basis are our DFT code's in both results, and are unchecked."], "by_quantity": ["band gap, least direct gap: G₀W₀ from r²SCAN"], "the_first_calculation_in_general": "One step of many-body perturbation theory corrects a starting functional's band edges for screened exchange and correlation. Excitons, phonons and spin–orbit coupling, which usually lower absorption edges, are left out. Started from r²SCAN it averaged 0.1 eV above 24 simple solids' measured gaps, and started from HSE06 0.3, scattering by 0.2. From r²SCAN, shallow filled d levels left gaps too narrow, by 1.4 eV in CuCl and 0.5 in ZnO, probably partly because our basis is incomplete. Our DFT code calculates the quasiparticle levels. Our own scripts extrapolate them in plane waves and k-points, interpolate the corrections onto the crystal's denser bands, and for heavy atoms may estimate spin–orbit coupling from its effect in r²SCAN."}, "caution": "Some of these results are doubtful; see the notes after them.", "values": {"band_gap_by_G₀W₀_from_r²SCAN_in_eV": 6.35, "least_direct_gap_by_G₀W₀_from_r²SCAN_in_eV": 7.25, "excess_of_the_least_direct_gap_over_the_band_gap_by_G₀W₀_from_r²SCAN_in_eV": 0.9}, "structure": {"cell": {"a": 4.484, "c": 2.997}, "sites": [["Mg", "2a", 0, 0, 0], ["H", "4f", 0.3047, 0.3047, 0]], "relaxed_in": "r²SCAN", "starting_structure": "a measured one from the Crystallography Open Database"}, "notes_on_the_results": {"notes": ["VASP repeated G₀W₀ from r²SCAN on the ground state's structure, with its own PAW files, on 64 k-points. A band edge lies off that mesh, so the two codes are taken to differ there as they do on it. VASP also repeated the runs that extrapolate the basis, up to a cutoff of 260 eV in the screening, on a coarse mesh. The corrections for finer meshes and higher cutoffs are our DFT code's.", "Band gap by G₀W₀: 6.35 eV with VASP's runs in place of those of our DFT code, against 6.36 from our DFT code alone. The least direct gap is 7.25 eV, against 7.26.", "G₀W₀ was repeated only on a coarser k-mesh and with the smaller bases, with no estimate of the repeat's own error. The corrections for finer meshes and for the largest basis are our DFT code's in both results, and are unchecked."]}, "run_times": {"this_calculation": ["VASP, G₀W₀@r²SCAN quasiparticle energies with their ground state, 4 runs (6 atoms): from 31 s (8 k-points, 144 bands, 100 eV screening cutoff) to 87 s (8 k-points, 592 bands, 260 eV screening cutoff) on 16 vCPUs, summing to 3.9 min."]}}